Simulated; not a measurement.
{"formula": "KCoIrCl6", "space_group": "C2", "property": "Bader charges", "method": {"name": "r²SCAN+U+rVV10 (U = 2.3 eV on Co), with Bader's analysis of the density", "program": "our DFT code", "known_error": "In our tests on over 100 crystals, our DFT code's and VASP's mean charges of an element differed by 0.01 e in the median, and by about 0.3 e at most, in perchlorates, where our DFT code's match a calculation with all the electrons."}, "notes": ["A Bader charge is not an oxidation state: in a salt it's usually smaller, and in an alloy it also counts how the atoms share the space.", "Our own script averages the atoms' charges, and gives any maximum of the density on a bond between two like atoms of a non-metal or metalloid to those atoms.", "The values leave out spin–orbit coupling.", "The remaining notes are on the crystal's structure and ground state.", "The crystal's structure is within 0.1 Å of space group P312.", "In our tests on five chlorides and bromides, the gap in r²SCAN with a U was up to 1.5 eV too narrow.", "With spin–orbit coupling a gap in r²SCAN+U+rVV10 is usually too narrow, so it needn't be nearer the real one than the gap without.", "r²SCAN+U+rVV10 can choose the wrong magnetic order, or give one to a crystal that really has none.", "With a U, an order of the d orbitals can distort a crystal far more than it really does."], "caution": "The crystal's structure or ground state is in some doubt; see the notes after the results.", "structure": {"cell": {"a": 6.174, "b": 10.765, "c": 6.897, "beta": 90.06}, "sites": [["K", "2a", 0, 0, 0], ["Co", "2b", 0, 0.6669, 0.5], ["Ir", "2b", 0, 0.3339, 0.5], ["Cl", "4c", 0.1347, 0.4945, 0.6967], ["Cl", "4c", 0.1709, 0.1839, 0.6958], ["Cl", "4c", 0.1879, 0.8228, 0.6944]], "relaxed_in": "r²SCAN+U+rVV10 (U = 2.3 eV on Co)", "starting_structure": "a calculated one from the Alexandria database"}, "values": {"mean_charges_e": {"K": 0.87, "Co": 1.27, "Ir": 1.07, "Cl": -0.54}, "mean_basin_volumes_Å3": {"K": 21.7, "Co": 10.6, "Ir": 14.8, "Cl": 28.8}}, "ground_state": {"method": "r²SCAN+U+rVV10", "program": "our DFT code", "energy_above_hull_meV_per_atom": 25, "magnetic_order": "ferromagnetic", "kind_of_order_is_decided_in_this_method": false}, "notes_on_the_results": {"notes": ["The basins leave out 4% of the cell, where the density is under 0.001 electrons per bohr³.", "The remaining notes are on the crystal's structure and ground state.", "The crystal's relaxation began in space group P312 with 9 atoms in the primitive cell, and didn't keep that symmetry.", "The magnetic order is undecided, since the lowest states are too close to rank with confidence."]}, "run_times": {"this_property": ["Our DFT code, r²SCAN+U+rVV10 single point with Bader charges (9 atoms, 180 k-points, spin-polarised): 21 s on 16 vCPUs (AMD EPYC)."]}}